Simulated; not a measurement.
{"film": "amorphous In–Zn oxide (In:Zn = 1:2)", "defect": "one H in an oxygen vacancy", "method": "Plane-wave PAW DFT in VASP 6.6.1, with the potentials In_d, Ga_d_GW, Zn, O and H, at 450 eV, in a periodic amorphous cell of about 72 metal atoms, made self-consistent at the one k-point (¼, ¼, ¼). Each run begins with a rough one in PBEsol, which in a charged cell gives a BRMIX warning, as it starts from neutral atoms. Every run is a single point at a structure that r²SCAN relaxed in our DFT code, in a cell that a learned potential had quenched. A defect's structure is a minimum from a search about one site. It needn't be the lowest there, nor its charge the stable one. The cell has one defect for about 100 O, and a uniform background cancels any charge. Its O are matched to the perfect film's by the least movement, which also names any vacant site, and a distance from the defect is from the nearest of that site and its H. r²SCAN and LAK are meta-GGAs, and HSE06 is a screened hybrid. A shift is a core electron's binding energy, as XPS sees it, less its element's mean in the perfect cell. An initial-state shift has no hole, and is that of the depth of r²SCAN's 1s level, for the metals too. A shift with the hole comes from the cost in total energy of taking an electron from one atom's O 1s, In 3d, Ga 2p or Zn 2p shell and out of the cell, while the valence electrons relax, without spin, and the atoms and the other core electrons are held. That cost less the 1s level's depth is set against its mean over eight O, or two atoms of that metal, drawn at random from the perfect cell, and the difference is added to the initial-state shift. A defect's cell is aligned with the perfect one on the levels of the half of the atoms that lie furthest from the defect. The atoms described are any hydroxyl's O, the nearest metal to any H on metal and, where electrons are trapped, the nearby metal or pair of metals whose spheres gain most s electrons in r²SCAN. Beside an H, those must also match the metals that hold the electrons in our DFT code. If that leaves no O or no metal, the most changed one is added, which is that within 4 Å whose 1s level the defect moves most, up or down. In, Ga and Zn count as bonded to O within 2.65, 2.35 and 2.5 Å, and to H within 2.45, 2.2 and 2.25, and H to O within 1.3.", "film's_making": "The film is modelled by 7 cubic, periodic and stoichiometric cells of 156 atoms, with no surface and no hydrogen of their own. A learned potential cooled each from a melt, at 10 K/ps from 1,900 to 700 K, at no pressure. 1 more of this film's cells was dropped for beginning to crystallise. r²SCAN relaxed the cells to zero pressure, though a cube keeps a shear stress of about 1 GPa, and aged them: it put a vacancy (neutral, and +2) or a proton at each O, or a hydride beside each metal atom, relaxed, undid that and relaxed again, and kept any form that was over 0.04 eV lower with no O–O or metal–metal bond. A wider search can still find lower ones. A sputtered or ALD film isn't made so, and its structure may differ.", "known_errors": "An initial-state shift can have the wrong sign beside a defect: in our first 450 or so defects, r²SCAN's hole added 0.4 to 1.0 eV at a hydroxyl, and took 0.3 to 1.0 eV from a metal with trapped electrons, 0.2 ± 0.1 from a hydride's metal and 0.1 ± 0.2 from an O beside a vacancy. Beside a charged defect that was alone, with no free carriers, the shifts would be roughly 0.2 eV higher for each positive charge and lower for each negative one, which can be 100% of them, and that isn't added. The few drawn atoms leave the zero of the shifts with a hole unsure by about 0.04 eV, or 8% of a shift of 0.5 eV. In five defects' cells, a cutoff of 600 eV or four k-points moved r²SCAN's shifts by at most 0.01 eV, or 2% of their mean size. Between gases, such shifts were within about 5% of those of PySCF with all electrons, though each metal had only two or three gases. No larger cell was tried, and no second code has repeated a film.", "lab_check": "Against hydroxyls' measured O 1s shifts in eight crystalline hydroxides and oxyhydroxides, r²SCAN's were 14% (0.16 eV) off on average, mostly too small, which passes our bar of 25%. LAK's and HSE06's were 12% off. In amorphous InGaZnO₄, ZnGa₂O₄ and ZnAl₂O₄, seven separations of O 1s from a metal's line, less the same in that metal's own oxide, were 92% (0.23 eV) off in r²SCAN, which misses that bar, though the sources themselves scatter by 0.1 to 0.3 eV. The shifts of metal–metal bonds in GaSe and InSe had the right sign and were 33% too small, but are too few for a test. No shift at a vacancy or a hydride was checked.", "series": "XPS shifts: single H atoms in oxygen vacancies in amorphous In–Zn oxide (In:Zn = 1:2)", "cell": {"name": "cell 7, site 103", "atoms_with_no_defect": "In24 Zn48 O84", "side_Å": 12.44, "film's_density_g/cm³": 6.17}, "charge": "+1", "hydrogen_is": "H on metal", "metals_about_the_vacant_site_in_the_perfect_film": "In3Zn2", "atoms_within_4_Å_of_the_defect_or_described_below,_by_their_numbers_in_this_cell,_xyz_in_Å": "the vacant site: -0.08 0.49 0.46; H 155: 0.00 0.00 0.00; In 17: 0.18 0.99 -1.53; Zn 50: 1.42 -0.42 1.15; O 118: 0.56 1.07 2.13; In 13: -0.28 2.81 1.40; O 109: 0.22 2.89 -0.58; In 10: -2.70 0.08 0.28; Zn 39: -0.53 -0.33 2.97; O 74: -0.30 -0.76 -2.68; O 133: 0.35 -1.86 2.14; O 126: -2.12 -1.92 -0.19; O 135: 2.53 -1.43 0.00; O 142: -2.27 0.86 -1.61; O 136: -2.37 -0.22 2.37; O 87: -2.50 2.50 0.95; O 154: 2.27 0.87 -2.10; Zn 71: -1.06 -2.86 1.24; Zn 55: -1.61 -2.17 -2.14; O 134: 2.66 2.58 0.87; Zn 52: 2.10 1.61 3.11; Zn 51: -2.73 1.67 2.83; Zn 61: 3.25 -0.84 -1.76; O 143: 3.15 0.04 2.38; Zn 42: 2.73 2.55 -1.08; O 88: -1.20 2.68 3.45; In 5: 1.90 -3.36 -0.59; O 105: -0.48 2.23 -3.22", "atoms": [{"line": "O 1s of atom 142", "is": "the most changed O within 4 Å", "neighbours_(and_how_many_O_each_metal_has)": "Zn at 1.91 Å (4 O), In at 2.09 Å (5 O), In at 2.21 Å (5 O), In at 2.46 Å (5 O)", "from_the_defect_Å": 2.91, "in_the_perfect_film": "Zn at 1.87 Å (4 O), In at 2.05 Å (6 O), In at 2.19 Å (6 O)", "moved_from_there_Å": 0.18, "initial-state_shift_in_r²SCAN_eV": 0.13, "of_which_the_change_from_the_perfect_film_eV": 0.54, "shift_with_the_hole_eV": {"r²SCAN": 0.1, "LAK": 0.11, "HSE06": 0.12}}, {"line": "In 3d of atom 17", "is": "the nearest metal to an H on metal", "neighbours": "O at 2.13, 2.15, 2.17, 2.19 and 2.46 Å; H at 1.84 Å; nearest metal In at 2.98 Å", "from_the_defect_Å": 1.84, "in_the_perfect_film": "O at 2.13, 2.15, 2.17, 2.19, 2.20 and 2.23 Å; nearest metal Zn at 2.91 Å", "moved_from_there_Å": 0.26, "initial-state_shift_in_r²SCAN_eV": -0.07, "of_which_the_change_from_the_perfect_film_eV": 0.3, "shift_with_the_hole_eV": {"r²SCAN": -0.08, "LAK": -0.14, "HSE06": -0.14}}], "other_atoms_within_4_Å": {"columns": "the atom (and its neighbours), its distance from the defect in Å, its initial-state shift in r²SCAN, and the change in that from the perfect film, in eV", "rows": ["Zn 50 (4 O and 1 H, was 4 O) 1.87 0.10 0.06", "O 118 (InZn3, was In2Zn2) 1.88 0.12 0.21", "In 13 (5 O, was 6 O) 2.51 0.41 0.50", "O 109 (In2Zn, was In2Zn2) 2.63 -0.22 -0.19", "In 10 (5 O, was 6 O) 2.65 0.61 0.45", "Zn 39 (4 O, was 5 O) 2.68 -0.08 -0.06", "O 74 (In2Zn2) 2.80 0.02 0.06", "O 133 (Zn4) 2.85 0.10 -0.08", "O 126 (InZn3) 2.87 0.43 0.20", "O 135 (InZn3) 2.91 0.00 -0.07", "O 136 (InZn3) 3.06 0.60 0.14", "O 87 (In3Zn2, was In2Zn2) 3.18 0.37 0.34", "O 154 (InZn3) 3.22 0.14 0.07", "Zn 71 (4 O) 3.30 0.17 0.11", "Zn 55 (4 O) 3.45 0.17 0.09", "O 134 (In2Zn, was In3Zn2) 3.47 -0.32 -0.27", "Zn 52 (4 O, was 5 O) 3.61 0.07 0.15", "Zn 51 (4 O) 3.75 0.44 0.41", "Zn 61 (4 O) 3.79 -0.26 -0.07", "O 143 (InZn4, was InZn3) 3.79 -0.38 -0.45", "Zn 42 (4 O, was 5 O) 3.81 -0.49 0.01", "O 88 (In2Zn2) 3.87 0.12 0.46", "In 5 (5 O) 3.90 0.25 -0.03", "O 105 (In2Zn2) 3.95 0.01 -0.06"]}, "initial-state_shifts_in_r²SCAN_of_the_cell's_83_O": {"mean_change_from_the_perfect_film_of_the_14_within_4_Å_eV": 0.06, "greatest_eV": {"here": 0.66, "at_the_same_sites_in_the_perfect_film": 0.58}, "number_over_+0.8_eV": {"here": 0, "at_the_same_sites_in_the_perfect_film": 0}}, "rough_addition_to_the_shifts_beside_the_defect_if_it_were_alone,_with_no_background_or_free_carriers,_as_a_point_charge_in_the_film's_calculated_static_permittivity_eV": 0.19, "mean_seconds_for_one_hole_on_16_vCPUs,_with_the_last_two_starting_from_r²SCAN's_orbitals": {"the start in PBEsol": 214, "r²SCAN": 390, "LAK": 424, "HSE06": 2310}, "run_times": ["r²SCAN ground state, with core levels and field gradients, in VASP, 2 runs (156 atoms): 443 to 590 s each on 16 vCPUs (AMD EPYC).", "single points with a core hole in r²SCAN, then LAK, then HSE06, in VASP, 2 runs (156 atoms): 2,881 to 3,797 s each on 16 vCPUs (AMD EPYC).", "LAK ground state, with core levels and field gradients, in VASP (156 atoms): 502 s on 16 vCPUs (Intel Xeon).", "HSE06 ground state, with core levels and field gradients, in VASP (156 atoms): 2,280 s on 16 vCPUs (AMD EPYC)."]}